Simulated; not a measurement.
{"formula": "CaRu2PN", "space_group": "Cmcm", "property": "relaxed structure and formation energy", "method": {"name": "r²SCAN", "program": "dft", "known_error": "On compounds other than oxides and halides in our tests, it missed measured formation enthalpies by 0.06 eV per atom and volumes by 1.6% on average. Its competing phases and elements may have used any of our builds. Put on one zero, their energies agreed within 0.13 meV per atom in nine of ten, but about one magnetic run in fifty ended in another state."}, "notes": ["A learned potential took the relaxation's first steps, and DFT finished it. No distortion of lower symmetry was looked for, except any that an order of spins or orbitals brings, so the crystal may be unstable against one.", "The hull is built from a list of measured and predicted phases of these elements, in the same method. Most of those were relaxed by a learned potential and then loosely by DFT, which in a few left the potential's cell as it was.", "In our tests the cohesive energies of 22 transition metals missed by 0.4 eV per atom on average, and a compound carries its elements' errors in proportion.", "The states at the Fermi level are averaged over about 0.1 eV.", "The formation energy is relative to fcc Ca, hcp Ru, black P (measured enthalpies usually start from red P or else from white P, which lies higher) and N₂ molecules.", "Our list of phases has no other structure of this formula, so none was compared."], "values": {"formation_energy_eV_per_atom": -0.768, "energy_above_hull_meV_per_atom": 107, "cohesive_energy_eV_per_atom": 5.34, "band_gap_eV": 0.0, "states_at_fermi_level_per_eV_per_atom": 0.34, "unenhanced_sommerfeld_coefficient_mJ_per_K2_per_mol_of_atoms": 0.81, "density_g_per_cm3": 6.68, "volume_Å3_per_atom": 14.28, "magnetic_order": "none", "dimensions_of_bonding": 3, "is_polar": false, "nearest_neighbours_Å": {"Ru–N": 1.87, "Ru–P": 2.41, "Ca–N": 2.57}, "neighbours": {"Ca": "4 N at 2.57 Å, 3 P (1 at 3.02 and 2 at 3.15 Å) and 4 Ru at 3.11 Å", "Ru": "1 N at 1.87 Å, 3 P (1 at 2.41 and 2 at 2.42 Å) and 3 Ru (2 at 2.75 and 1 at 2.77 Å) [RuNP₃ tetrahedron, angles 99 to 114°]", "P": "6 Ru (2 at 2.41 and 4 at 2.42 Å) and 3 Ca (1 at 3.02 and 2 at 3.15 Å)", "N": "2 Ru at 1.87 Å (180° apart) and 4 Ca at 2.57 Å"}, "shortest_distances_of_other_pairs_Å": {"Ca–Ca": 3.6}, "lowest_mixture_of_other_formulas": [{"formula": "Ca2PN3", "space_group": "Cmce", "share_of_atoms": 0.4, "formation_energy_eV_per_atom": -1.33, "structure_is_from": "the Materials Project"}, {"formula": "CaRu2P2", "space_group": "I4/mmm", "share_of_atoms": 0.333, "formation_energy_eV_per_atom": -1.028, "structure_is_from": "the Materials Project"}, {"formula": "Ru", "share_of_atoms": 0.267}], "energy_above_that_mixture_meV_per_atom": 107}, "structure": {"cell": {"a": 3.67, "b": 11.168, "c": 6.97}, "sites": [["Ca", "4c", 0, 0.46, 0.25], ["Ru", "8f", 0, 0.1639, 0.0513], ["P", "4c", 0, 0.7308, 0.25], ["N", "4a", 0, 0, 0]], "relaxed_in": "r²SCAN", "before_relaxation": {"source": "a calculated one from the Alexandria database", "space_group": "Cmcm", "cell": {"a": 3.701, "b": 11.273, "c": 7.015}, "sites": [["Ca", "4c", 0, 0.4602, 0.25], ["Ru", "8f", 0, 0.1636, 0.0503], ["P", "4c", 0, 0.731, 0.25], ["N", "4a", 0, 0, 0]]}}, "notes_on_the_results": {"notes": ["Through its 3 P and 4 N, Ca shares faces with 2 Ca, edges with 2 Ca and 10 Ru, and corners with 8 Ca and 6 Ru. Through its 3 P and 1 N, Ru shares edges with 5 Ca and 3 Ru, and corners with 3 Ca and 10 Ru (Ru–P/N–Ru 99 to 180°).", "No lower state came from starting with parallel spins."]}, "run_times": {"relaxation_and_ground_state": ["The learned potential PET-MAD, first guess at the structure, which DFT may not use (10 atoms): 15 s on 4 vCPUs (AMD EPYC).", "r²SCAN single point, 5 runs (10 atoms): from 7 s (240 k-points, light settings) to 20 s (600 k-points) on 4 vCPUs (Intel Xeon), summing to 68 s.", "r²SCAN relaxation, 2 runs (10 atoms): 5 s (300 k-points, 6 steps) and 13 s (600 k-points, 4 steps) on 16 vCPUs (AMD EPYC).", "r²SCAN single point with band energies (10 atoms, 324 k-points, bands at 264 k-points): 13 s on 16 vCPUs (AMD EPYC).", "Together these used 14 vCPU-minutes."]}}